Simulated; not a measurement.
{"formula": "Co4RhAl5", "space_group": "P4/mmm", "property": "plasma frequency and Fermi velocity", "method": {"name": "r²SCAN", "program": "The DFT code and BoltzTraP2 26.3.1", "known_error": "In our tests on 28 metals, its plasma frequencies missed the measured ones by 13% in the median and were mostly too high, most of all in the magnets Fe and FeSn, at 1.7 and 2.6 times the measured."}, "notes": ["BoltzTraP2 interpolated the bands from 1625 irreducible k-points. The sums over the Fermi surface are at 300 K, without spin–orbit coupling. The plasma frequency is Drude's, unscreened. All electrons are taken to have one mean free path λ, which isn't calculated. Correlations that make electrons heavier are left out.", "These are the figures of the magnetic order that is given, and can change much with that order.", "The remaining notes are on the crystal's structure and ground state.", "r²SCAN puts the magnetic metals Cr, Fe and Co too low in energy beside many of their compounds, so one that has been made can seem unstable, most of all where that element is among its competing phases.", "r²SCAN can give a metal moments that are too large, or that the real one lacks, and can choose the wrong order."], "structure": {"cell": {"a": 2.88, "c": 14.176}, "sites": [["Co", "2g", 0, 0, 0.2057], ["Co", "2g", 0, 0, 0.4018], ["Rh", "1a", 0, 0, 0], ["Al", "1d", 0.5, 0.5, 0.5], ["Al", "2h", 0.5, 0.5, 0.109], ["Al", "2h", 0.5, 0.5, 0.3041]], "relaxed_in": "r²SCAN", "starting_structure": "a calculated one from the Alexandria database"}, "values": {"plasma_frequency_eV": 3.95, "rms_fermi_velocity_1e5_m_per_s": 5.42, "resistivity_times_mean_free_path_1e-16_ohm_m2": 17.9, "lowest_plasma_frequency_eV": 2.68, "highest_plasma_frequency_eV": 4.46, "resistivity_times_mean_free_path_along_best_axis_1e-16_ohm_m2": 13.5, "resistivity_times_mean_free_path_along_worst_axis_1e-16_ohm_m2": 51.3}, "ground_state": {"method": "r²SCAN", "program": "dft", "energy_above_hull_meV_per_atom": 8, "magnetic_order": "antiferromagnetic"}, "notes_on_the_results": {"notes": ["The plasma frequency is 4.46 eV in the ab plane and 2.68 along c, with a root mean square of 3.95. On their own k-mesh, these sums have 0.24 states per eV and atom at the Fermi level.", "The resistivity times λ is 13.5 × 10⁻¹⁶ Ω m² in the ab plane and 51.3 along c, with a harmonic mean of 17.9."]}, "run_times": {"this_property": ["r²SCAN single point with band energies, 14 runs (20 atoms, 392 k-points, spin-polarised): from 35 s (bands at 55 k-points) to 74 s (bands at 320 k-points) on 16 vCPUs (AMD EPYC), summing to 13 min.", "BoltzTraP2, band interpolation and Boltzmann transport, 5 runs (20 atoms, 34 bands): from 9 s (55 irreducible k-points) to 31 s (1,625 irreducible k-points) on 4 vCPUs (Intel Xeon), summing to 85 s.", "Together these used 3.5 vCPU-hours."]}}